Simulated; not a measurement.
{"formula": "Cr5Ge3", "space_group": "I4/mcm", "property": "Bader charges", "method": {"name": "r²SCAN, with Bader's analysis of the density", "program": "our DFT code", "known_error": "In our tests on over 100 crystals, our DFT code's and VASP's mean charges of an element differed by 0.01 e in the median, and by about 0.3 e at most, in perchlorates, where our DFT code's match a calculation with all the electrons."}, "notes": ["Sites are numbered by element in the order of the structure's list, and are given only where an element's atoms differ by 0.05 e or more.", "A Bader charge is not an oxidation state: in a salt it's usually smaller, and in an alloy it also counts how the atoms share the space.", "Our own script averages the atoms' charges, and gives any maximum of the density on a bond between two like atoms of a non-metal or metalloid to those atoms.", "Electrons between the atoms, as in an electride, count as an atom's unless the density has a maximum there.", "The remaining notes are on the crystal's structure and ground state.", "r²SCAN can give a metal moments that are too large, or that the real one lacks, and can choose the wrong order.", "r²SCAN's large moments on Cr made several metals' volumes over 5% too large in our tests."], "caution": "The crystal's structure or ground state is in some doubt; see the notes after the results.", "values": {"mean_charges_e": {"Cr": 0.59, "Ge": -0.99}, "charges_of_unlike_sites_e": {"Cr1": 0.46, "Cr2": 0.62, "Ge1": -0.86, "Ge2": -1.05}, "mean_basin_volumes_Å3": {"Cr": 12.2, "Ge": 18.9}}, "structure": {"cell": {"a": 9.737, "c": 4.964}, "sites": [["Cr", "4b", 0, 0.5, 0.25], ["Cr", "16k", 0.0761, 0.2319, 0], ["Ge", "4a", 0, 0, 0.25], ["Ge", "8h", 0.1668, 0.6668, 0]], "relaxed_in": "r²SCAN", "starting_structure": "a calculated one from the Materials Project"}, "ground_state": {"method": "r²SCAN", "program": "our DFT code", "energy_above_hull_meV_per_atom": 0, "magnetic_order": "antiferromagnetic"}, "notes_on_the_results": {"notes": ["The remaining notes are on the crystal's structure and ground state.", "In its magnetic order, a distortion shifts atoms by up to 0.08 Å, which is averaged out in the structure that is given."]}, "run_times": {"this_property": ["Our DFT code, r²SCAN single point with Bader charges (16 atoms, 360 k-points, spin-polarised): 44 s on 16 vCPUs (AMD EPYC)."]}}